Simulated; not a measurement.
{"formula": "Nb32N3", "space_group": "P2/m", "property": "electric field gradients and quadrupole couplings", "method": {"name": "r²SCAN", "program": "dft", "known_error": "In our tests on 74 crystals, 83 quadrupole couplings of various elements lay typically 10% from the measured ones, and within 25% four times in five, though small ones can be far off."}, "caution": "Some of these results are doubtful; see the notes after them.", "values": {"sites": null}, "structure": {"cell": {"a": 9.534, "b": 3.272, "c": 19.104, "beta": 90.78}, "sites": [["Nb", "2m", 0.1096, 0, 0.8117], ["Nb", "2m", 0.1196, 0, 0.3161], ["Nb", "2m", 0.1276, 0, 0.5645], ["Nb", "2m", 0.1563, 0, 0.0774], ["Nb", "2m", 0.372, 0, 0.9411], ["Nb", "2m", 0.3721, 0, 0.4442], ["Nb", "2m", 0.3788, 0, 0.6909], ["Nb", "2m", 0.3932, 0, 0.1955], ["Nb", "2n", 0.1097, 0.5, 0.9437], ["Nb", "2n", 0.1187, 0.5, 0.4418], ["Nb", "2n", 0.1196, 0.5, 0.6853], ["Nb", "2n", 0.1304, 0.5, 0.1937], ["Nb", "2n", 0.3393, 0.5, 0.8246], ["Nb", "2n", 0.3566, 0.5, 0.3278], ["Nb", "2n", 0.3724, 0.5, 0.5613], ["Nb", "2n", 0.3859, 0.5, 0.0639], ["N", "1a", 0, 0, 0], ["N", "2n", 0.4921, 0.5, 0.7487]], "relaxed_in": "r²SCAN", "starting_structure": "a guess, made by putting other elements into another crystal's structure, and relaxing or resizing it with learned potentials"}, "ground_state": {"method": "r²SCAN", "program": "dft", "energy_above_hull_meV_per_atom": 25, "magnetic_order": "none"}, "notes_on_the_results": {"notes": ["The gradients are for atoms at rest. Vzz is the tensor's principal value of largest size, in 10²¹ V/m², and η its asymmetry. C_Q is the size of eQVzz/h, for ⁹³Nb, which has spin 9/2 and Q = −320 mb (Stone, IAEA, INDC(NDS)-0833, 2021). A site's number counts its element's sites in the structure's order. None is given as a value, since a gradient at Nb didn't settle.", "At Nb1, Vzz = +6.65 at 42° to its shortest bond (to Nb) and η = 0.26, so ⁹³Nb has C_Q = 51.4 MHz and its highest NQR line at 8.52 MHz.", "At Nb2, Vzz = +3.73 at 40° to its shortest bond (to Nb) and η = 0.07, so ⁹³Nb has C_Q = 28.8 MHz and its highest NQR line at 4.80 MHz. A coarser mesh of k-points changes it by 6%.", "The gradient at Nb3 didn't settle, since its Vzz of about +1.31 changes by 0.36 on a coarser mesh of k-points.", "At Nb4, Vzz = −10.8 towards a neighbouring N and η = 0.31, so ⁹³Nb has C_Q = 83.3 MHz and its highest NQR line at 13.8 MHz.", "At Nb5, Vzz = +5.08 at 47° to its shortest bond (to Nb) and η = 0.33, so ⁹³Nb has C_Q = 39.3 MHz and its highest NQR line at 6.49 MHz.", "At Nb6, Vzz = +5.36 at 38° to its shortest bond (to Nb) and η = 0.06, so ⁹³Nb has C_Q = 41.4 MHz and its highest NQR line at 6.90 MHz.", "At Nb7, Vzz = +1.80 at 88° to its shortest bond (to N) and η = 0.45, so ⁹³Nb has C_Q = 14.0 MHz and its highest NQR line at 2.29 MHz. A coarser mesh of k-points changes it by 7%.", "At Nb8, Vzz = −3.18 at 47° to its shortest bond (to N) and η = 0.48, so ⁹³Nb has C_Q = 24.6 MHz and its highest NQR line at 4.02 MHz.", "At Nb9, Vzz = −3.03 at 47° to its shortest bond (to N) and η = 0.41, so ⁹³Nb has C_Q = 23.4 MHz and its highest NQR line at 3.85 MHz.", "At Nb10, Vzz = −0.97 at 45° to its shortest bond (to Nb) and η = 0.52, so ⁹³Nb has C_Q = 7.53 MHz and its highest NQR line at 1.23 MHz. A coarser mesh of k-points changes it by 11%.", "At Nb11, Vzz = +0.95 at 65° to its shortest bond (to Nb) and η = 0.79, so ⁹³Nb has C_Q = 7.34 MHz and its highest NQR line at 1.16 MHz. A coarser mesh of k-points changes it by 20%.", "At Nb12, Vzz = +5.06 at 49° to its shortest bond (to Nb) and η = 0.13, so ⁹³Nb has C_Q = 39.2 MHz and its highest NQR line at 6.52 MHz.", "At Nb13, Vzz = −11.7 towards a neighbouring N and η = 0.25, so ⁹³Nb has C_Q = 90.7 MHz and its highest NQR line at 15.0 MHz.", "At Nb14, Vzz = −11.0 towards a neighbouring N and η = 0.24, so ⁹³Nb has C_Q = 85.3 MHz and its highest NQR line at 14.1 MHz.", "At Nb15, Vzz = +0.86 at 42° to its shortest bond (to Nb) and η = 0.18, so ⁹³Nb has C_Q = 6.62 MHz and its highest NQR line at 1.10 MHz. A coarser mesh of k-points changes it by 19%.", "At Nb16, Vzz = +6.16 at 44° to its shortest bond (to Nb) and η = 0.39, so ⁹³Nb has C_Q = 47.6 MHz and its highest NQR line at 7.84 MHz.", "By Löwdin's projections, Nb13's d orbitals hold 4.23 electrons, and dxy + dx²−y² − (dxz + dyz)/2 − dz² is +0.15, with z along the axis of Vzz; Nb14's d orbitals hold 4.21 electrons, and dxy + dx²−y² − (dxz + dyz)/2 − dz² is +0.12, with z along the axis of Vzz; Nb4's d orbitals hold 4.22 electrons, and dxy + dx²−y² − (dxz + dyz)/2 − dz² is +0.14, with z along the axis of Vzz. These counts move charge from anions to cations, so they compare only between sites with like neighbours, and to about 0.03 electron. A positive imbalance makes Vzz more positive, but uneven p orbitals, which aren't counted, often outweigh it.", "Vzz at other sites: N1 −2.50, N2 −2.84.", "At another element's site that isn't called unsure, a coarser mesh of k-points may change the gradient by up to a quarter, or by 0.04 × 10²¹ V/m² where it is small."]}, "run_times": {"this_property": ["r²SCAN single point with electric field gradients, 2 runs (35 atoms): 18 s (108 k-points) and 60 s (160 k-points) on 16 vCPUs.", "r²SCAN single point (35 atoms, 144 k-points): 1.7 min on 16 vCPUs (Intel Xeon).", "Together these used 47 vCPU-minutes."]}}